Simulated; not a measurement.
{"formula": "ZrHg2In", "space_group": "P4/mmm", "property": "electric field gradients and quadrupole couplings", "method": {"name": "r²SCAN", "program": "dft", "known_error": "These runs use's own PAW data, which differ from the ground state's."}, "notes": ["The gradients are for atoms at rest. Vzz is the tensor's principal value of largest size. A coupling is the size of eQVzz/h, for the isotope's tabulated quadrupole moment Q (Stone, IAEA, INDC(NDS)-0833, 2021).", "Spin–orbit coupling is left out, which can move the gradients at and beside Hg and In. In our tests it moved some heavy elements' by next to nothing, and Bi's in Bi₂Se₃ by over half.", "We haven't compared a gradient at Hg with measurement, so the known error doesn't cover it."], "caution": "Some of these results are doubtful; see the notes after them.", "values": {"sites": {"Zr": {"Vzz_1e21_V_per_m2": 0.34, "asymmetry": 0.0, "isotope": "91Zr", "quadrupole_coupling_size_MHz": 1.44, "highest_NQR_line_MHz": 0.433}, "Hg": {"Vzz_1e21_V_per_m2": 23.8, "asymmetry": 0.24, "Vzz_axis": "at right angles to c", "isotope": "201Hg", "quadrupole_coupling_size_MHz": 223, "highest_NQR_line_MHz": 112}, "In": {"Vzz_1e21_V_per_m2": 17.9, "asymmetry": 0.0, "isotope": "115In", "quadrupole_coupling_size_MHz": 334, "highest_NQR_line_MHz": 55.6}}}, "structure": {"cell": {"a": 4.373, "c": 4.479}, "sites": [["Zr", "1a", 0, 0, 0], ["Hg", "2e", 0, 0.5, 0.5], ["In", "1c", 0.5, 0.5, 0]], "relaxed_in": "r²SCAN", "starting_structure": "a calculated one from the Alexandria database"}, "ground_state": {"method": "r²SCAN", "program": "dft", "energy_above_hull_meV_per_atom": 0, "magnetic_order": "none"}, "notes_on_the_results": {"notes": ["At Zr and In, a coarser mesh of k-points may change the gradient by up to a quarter, or by 0.04 × 10²¹ V/m² where it is small."]}, "run_times": {"this_property": ["r²SCAN single point with electric field gradients (4 atoms, 11,492 k-points): 3.7 min on 4 vCPUs (Intel Xeon).", "r²SCAN single point with electric field gradients on a coarser k-mesh as a check (4 atoms, 4,394 k-points): 14 s on 4 vCPUs (Intel Xeon).", "Together these used 16 vCPU-minutes."]}}